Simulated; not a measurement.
{"formula": "SrCN2", "space_group": "R-3m", "property": "relaxed structure and ground state", "method": {"name": "revPBE", "program": "dft", "in_general": "The crystal is relaxed with density functional theory in a plane-wave PAW code, using revPBE, a GGA functional, with spin. DFT starts from a learned potential's guess (PET-MAD or PET-OMat) where that lies near the starting structure, and from the starting structure too where the guess goes far. A few collinear magnetic orders are tried wherever a moment survives, and the relaxation keeps the starting symmetry unless such an order lowers it. All this is at 0 K, for perfectly ordered crystals, without zero-point energy, spin–orbit coupling, a Hubbard U or long-range dispersion forces."}, "structure": {"cell": {"a": 4.057, "c": 15.221}, "sites": [["Sr", "3a", 0, 0, 0], ["C", "3b", 0, 0, 0.5], ["N", "6c", 0, 0, 0.4184]], "relaxed_in": "revPBE", "starting_structure": "a measured one from the Crystallography Open Database", "before_relaxation": {"space_group": "R-3m", "cell": {"a": 3.973, "c": 15.028}, "sites": [["Sr", "3a", 0, 0, 0], ["C", "3b", 0, 0, 0.5], ["N", "6c", 0, 0, 0.418]]}}, "values": {"volume_Å3_per_atom": 18.08, "density_g_per_cm3": 2.93, "formation_energy_eV_per_atom": -0.765, "band_gap_eV": 3.41, "least_direct_gap_eV": 4.33, "magnetic_order": "none"}, "measured": ["Measured at an unlisted temperature: a = 3.973 Å and c = 15.028 Å (Liao and Dronskowski, Acta Crystallographica E, 2004; COD 2204347). The relaxed volume is 5.6% larger. In the measured cell, the relaxed fractional coordinates put every atom within 0.01 Å of its measured place."], "notes_on_the_results": {"notes": ["Relaxed SrCN₂: space group R-3m, 4 atoms in the primitive cell, 18.08 Å³ per atom, 2.93 g/cm³", "Neighbours: Sr has 6 N at 2.68 Å [SrN₆ octahedron, angles 81 to 99°]. C has 2 N at 1.24 Å (180° apart). N has 1 C at 1.24 Å and 3 Sr at 2.68 Å.", "Formation energy: −0.765 eV per atom, from fcc Sr (space group Fm-3m, ferromagnetic in revPBE, unlike the real metal), graphite (space group P6_3/mmc) and N₂ molecules.", "Magnetism: no moments survive from a start with parallel spins.", "Band gap (revPBE): 3.41 eV, indirect, from the zone-boundary point k = (0, 0, 1.5) to Γ. The least direct gap is 4.33 eV, at Γ. Here k is in the reciprocal axes of the conventional cell."]}, "run_times": {"this_calculation": ["revPBE single point, 2 runs (4 atoms): 3 s (196 k-points, spin-polarised) and 5 s (675 k-points) on 4 vCPUs (AMD EPYC).", "revPBE relaxation (4 atoms, 196 k-points, 6 steps): 4 s on 4 vCPUs (AMD EPYC).", "revPBE single point with band energies, 2 runs (4 atoms, 196 k-points): 3 s (bands at 24 k-points) and 4 s (bands at 91 k-points) on 4 vCPUs (AMD EPYC).", "Together these used 76 vCPU-seconds."]}}